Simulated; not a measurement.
{"step": "Ni(CH3C(O)CHC(CH2)O)* → Ni* + CH3C(O)CHC(CH2)O*", "face": "NiSi(010)", "about": "Part of a network of reactions for the thermal atomic layer deposition of NiSi on itself. The slab was cut from the crystal at rev-vdW-DF2's lattice (a = 5.156, b = 3.364, c = 5.600 Å), and is 6.7 Å thick, with its lowest 40% of atoms held and Ni and Si outermost. In rev-vdW-DF2 its surface energy is 16% above that of the lowest face that was tried, (111), at chemical potentials midway between those of the film's equilibria with its two neighbouring solids. In rev-vdW-DF2's tests of this slab with Cl, CO and an adatom, a finer k-mesh than the energies' moved an energy of adsorption by up to 0.01 eV (0.9%), a wider cell (where the site was the same) by 0.05 eV (3.9%), and more held layers by 0.03 eV (2.3%), where the percentages are of those energies' mean size. Large adsorbates in the wide cell also shift the top atoms sideways, by up to 0.5 Å, which those tests don't cover. ", "method": "Plane-wave PAW DFT in our DFT code. rev-vdW-DF2 made the structures and vibrations, from starts that learned potentials proposed, and r²SCAN+rVV10, optB88-vdW and RPBE are single points on those structures. optB88-vdW is close kin to rev-vdW-DF2, so their agreement shows little, and RPBE has no dispersion, so it binds large fragments too weakly. A star marks what is adsorbed. Each fragment is alone in its cell on a clean face, where a film that grows is crowded and rough. Energies are electronic, with no zero-point energy unless they say so. The slab is Ni40Si40, with its lowest 32 atoms held, in a cell of 1.16 nm² by 25 Å, with a dipole correction. Its k-mesh is 2×2 shifted for structures and 3×3 shifted for energies, which are extrapolated from a Gaussian smearing of 0.2 eV. Each energy had a search for lower electronic states. rev-vdW-DF2's also tested for a magnet, and the other methods have spin only where it found one. Wavenumbers are with the slab held still, so by the reduced mass the stretch of a bond to one of its atoms is too low, by up to about half where that atom is much the lighter. Reactants and products are each at their lowest found, and apart, from runs that aren't among those timed here. Atoms count as bonded within 1.22 times the sum of their covalent radii plus 0.1 Å, and hollows of different stacking aren't told apart.", "search": "The learned potential PET-MAD began 32 scans, and refined the lowest, which it also tried at 24 other places. Another learned potential climbed from 32 copies of the lowest tops. DFT tried 1 of the lowest paths, and a lower one may exist. Moves between sites and conformers are taken to be faster than the step. One calculator jumped between all these structures, which is the likely cause of any warning on its trajectory's energy.", "known_errors": ["Against 15 barriers of small molecules on Ru, Rh, Ir and NiAl, derived from measurements (three are those of functionals that match molecular beams, one of them RPBE), the mean absolute error was 0.41 eV (46% of the mean size) in rev-vdW-DF2, 0.50 (55%) in r²SCAN+rVV10, 0.35 (39%) in optB88-vdW and 0.16 (18%) in RPBE. On average rev-vdW-DF2 put the 7 from the gas 0.56 eV (77%) too low, the 5 splittings on the surface 0.29 eV (31%) too low and the 3 recombinations 0.28 eV (22%) too high. In rev-vdW-DF2, 29 differences between them of over 0.2 eV (0.87 on average) were 58% off, and 86% had the right sign. So rev-vdW-DF2 missed our pass mark (0.2 eV and 25%, with differences under 50% off and 85% right in sign). RPBE met it. Trends between faces are barely tested. No measured case had a halogen, a precursor or a large ligand, or was on Mo or a silicide.", "In all 26 whole reactions that were checked against tabulated enthalpies (of metal halides, carbonyls and RuO₄), all four methods put the way from the gaseous precursor to the film too far uphill, by a mean 1.6 to 1.9 eV a molecule (47% to 57% of the mean size). Their spread doesn't show this error, and how it's shared among the steps is unknown.", "A random 162 steps were searched again on PET-MAD alone, about three times as hard and from another seed. In rev-vdW-DF2 its top was over 0.1 eV lower (about 14% of a typical barrier) in 24, and that much higher in 11. Only 10 of the lower ones were converged saddles that lead to the products, and those were at most 0.5 eV lower.", "As a test of the program alone, VASP made r²SCAN+rVV10 single points on the same structures for 1099 steps of smaller fragments without spin. Its barriers differed from our DFT code's by a mean 0.004 eV (0.6% of their mean size), and by at most 0.03."], "outcome": "The top is a saddle that was converged on DFT's forces, with a negative curvature along its mode. DFT relaxations from its two sides gave the structures before and after it. Those could stop at 0.05 eV/Å, so either may be a shelf and no true minimum.", "top_above_the_reactants_eV": {"rev-vdW-DF2": 0.25, "r²SCAN+rVV10": 0.3, "optB88-vdW": 0.19, "RPBE": 0.08, "range": "0.22 eV, 107% of their mean size (0.11 eV without RPBE)"}, "reaction_energy_eV": {"rev-vdW-DF2": -0.89, "r²SCAN+rVV10": -0.96, "optB88-vdW": -0.87, "RPBE": -0.81, "range": "0.15 eV, 17% of their mean size (0.09 eV without RPBE)", "signs": "agree"}, "rates": {"about": "By transition-state theory, at kT/h over the highest in free energy of the top and the two sides, with no tunnelling, diffusion or count of equivalent paths. Where two fragments meet, a constant is per site, and is to be multiplied by both coverages. The adsorbate's atoms vibrate harmonically on a rigid slab, with imaginary modes and those under 50 cm⁻¹ raised to that, which understates the entropy of what is loosely bound.", "°C": [200, 300, 400], "forward": {"rev-vdW-DF2_zero_point_change_to_the_top_eV": -0.01, "rev-vdW-DF2_prefactor_over_the_top_at_300_°C_per_s": "5.5e+13", "log10_rate_constant_per_s": {"rev-vdW-DF2": [11.2, 11.7, 12.0], "r²SCAN+rVV10": [10.6, 11.2, 11.6], "optB88-vdW": [11.8, 12.1, 12.4], "RPBE": [12.9, 13.1, 13.1], "range": [2.3, 1.9, 1.5], "range_without_RPBE": [1.2, 0.9, 0.8]}}, "backward": {"rev-vdW-DF2_zero_point_change_to_the_top_eV": -0.03, "rev-vdW-DF2_prefactor_over_the_top_at_300_°C_per_s": "1.7e+14", "log10_rate_constant_per_s": {"rev-vdW-DF2": [2.5, 4.6, 6.1], "r²SCAN+rVV10": [1.0, 3.4, 5.1], "optB88-vdW": [3.2, 5.2, 6.6], "RPBE": [5.0, 6.6, 7.7], "range": [4.0, 3.2, 2.6], "range_without_RPBE": [2.2, 1.8, 1.5]}}}, "in_rev-vdW-DF2": {"apart": {"Ni(CH3C(O)CHC(CH2)O)*": "Ni to 3 Ni and 3 Si; C to 1 Si (×2); O to 1 Si; C to 1 Ni; O to 1 Ni", "Ni*": "Ni to 4 Ni and 3 Si", "CH3C(O)CHC(CH2)O*": "C to 1 Si; O to 1 Si (×2); C to 1 Ni; C to 1 Ni and 1 Si"}, "along_the_path": {"before": {"eV_against_the_top_on_the_structures_mesh": -0.08, "parting_Ni1–O14_Å": 1.99, "bonded": "Ni to 3 Ni and 3 Si; C to 1 Si; O to 1 Si"}, "top": {"eV_against_the_top_on_the_structures_mesh": 0.0, "parting_Ni1–O14_Å": 2.28, "bonded": "Ni to 4 Ni and 3 Si; C to 1 Si; O to 1 Si"}, "after": {"eV_against_the_top_on_the_structures_mesh": -0.61, "parting_Ni1–O14_Å": 3.11, "bonded": "Ni to 4 Ni and 3 Si; C to 1 Si; O to 1 Si (×2)"}}, "at_the_top": {"bonds_to_the_slab_Å": {"Ni1–Si(s)": [2.2, 2.2, 2.4], "Ni1–Ni(s)": [2.45, 2.61, 2.62, 2.72], "C2–Si(s)": [1.97], "O6–Si(s)": [1.69]}, "own_bonds_Å": {"C2–C5": 1.47, "C5–O6": 1.33, "C5–C7": 1.38, "C7–C9": 1.44, "C9–C10": 1.51, "C9–O14": 1.27}, "bader_charge_e": -1.62, "bader_charges_e": {"Ni1": -0.13, "C2": -0.55, "C5": 0.6, "O6": -1.36, "C7": -0.07, "C9": 0.84, "C10": -0.0, "O14": -1.15}, "work_function_eV": {"clean": 5.01, "with_it": 4.36}, "d_band_centre_of_the_bonded_atoms_when_clean_eV": -2.02, "largest_move_of_a_slab_atom_Å": 0.29, "wavenumbers_cm-1": "47i 33 72 85 105 132 153 171 199 208 216 332 357 422 467 509 553 626 681 747 794 908 929 984 997 1018 1043 1149 1220 1334 1346 1385 1398 1420 1441 1537 2935 2974 3000 3036 3048 3091", "structure_Å": "Ni1 0.00 0.00 0.51; C2 -1.27 -5.45 1.96; H3 -2.04 -5.90 2.59; H4 -0.29 -5.92 2.12; C5 -1.19 -3.98 2.09; O6 -0.06 -3.45 1.63; C7 -2.21 -3.16 2.55; H8 -3.07 -3.65 3.00; C9 -2.13 -1.73 2.65; C10 -3.22 -1.03 3.41; H11 -3.36 -0.01 3.01; H12 -4.17 -1.58 3.37; H13 -2.92 -0.93 4.46; O14 -1.20 -1.02 2.16; Si(s) 1.11 0.12 -1.61; Ni(s) -0.46 -1.56 -1.54; Ni(s) -1.09 1.07 -1.61; Si(s) 0.25 2.14 0.07; Si(s) -2.03 -0.57 -0.13; Ni(s) 1.93 -1.40 -0.07; Ni(s) 2.40 1.12 -0.09; Si(s) -1.86 -5.62 0.09; Si(s) 0.45 -3.09 0.05"}}, "run_times": ["a search for a fragment's poses with the learned potential PET-MAD (94 atoms): 869 s on 16 vCPUs (AMD EPYC).", "a search for a step's saddles with the learned potential PET-MAD (94 atoms): 1,599 s on 16 vCPUs (Intel Xeon).", "rev-vdW-DF2 search for a saddle and its ends in our DFT code, with the learned potential PET-MAD choosing the steps (94 atoms): 2,756 s on 16 vCPUs (AMD EPYC).", "rev-vdW-DF2 relaxation of a slab in our DFT code (80 atoms): 40 s on 16 vCPUs (Intel Xeon).", "rev-vdW-DF2 single point on a slab in our DFT code, with a search for lower electronic states, 3 runs (80 to 94 atoms): 38 to 642 s each on 16 vCPUs (Intel Xeon).", "r²SCAN+rVV10 single point on a slab in our DFT code, with a search for lower electronic states, 2 runs (80 to 94 atoms): 223 to 477 s each on 16 vCPUs (AMD EPYC, Intel Xeon).", "optB88-vdW single point on a slab in our DFT code, with a search for lower electronic states, 2 runs (80 to 94 atoms): 35 to 65 s each on 16 vCPUs (AMD EPYC).", "RPBE single point on a slab in our DFT code, with a search for lower electronic states, 2 runs (80 to 94 atoms): 28 to 53 s each on 16 vCPUs (AMD EPYC).", "searches for saddles and their ends with a learned potential, and not DFT (94 atoms): 45 s on one shared H100.", "rev-vdW-DF2 force constants of an adsorbate by finite differences in our DFT code, 3 runs (94 atoms): 433 to 1,196 s each on 16 vCPUs (AMD EPYC, Intel Xeon)."]}